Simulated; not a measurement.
{"formula": "YbFe2Ge2", "space_group": "I4/mmm", "property": "relaxed structure and formation energy", "method": {"name": "r²SCAN", "program": "our DFT code", "known_error": "On magnetic metals in our tests, it missed measured formation enthalpies by 0.08 eV per atom and volumes by 2% on average."}, "notes": ["A learned potential took the relaxation's first steps, and DFT finished it. No distortion of lower symmetry was looked for, except any that an order of spins or orbitals brings, so the crystal may be unstable against one.", "The values with spin–orbit coupling rest on a further run, with no atom moved and the spins started along c. All the others leave it out. In our tests on six compounds, our DFT code and VASP differed by 0.01 eV per atom on average in the coupling's effect on the formation energy.", "The hull is built from a list of measured and predicted phases of these elements, in the same method. Most of those were relaxed by a learned potential and then loosely by DFT, which in a few left the potential's cell as it was.", "In our tests the cohesive energies of 22 transition metals missed by 0.4 eV per atom on average, and a compound carries its elements' errors in proportion.", "The states at the Fermi level are averaged over about 0.1 eV.", "The formation energy is relative to fcc Yb, ferromagnetic bcc Fe and diamond Ge.", "Our list of phases has no other structure of this formula, so none was compared.", "r²SCAN binds trivalent Yb too weakly, by about 0.6 eV for each Yb atom beyond its usual error, and divalent YbCl₂ by 0.4, in our tests against measurement. It also puts Yb's filled 4f levels too high, which narrows the gap of a compound of divalent Yb or closes it. r²SCAN puts the magnetic metals Cr, Fe and Co too low in energy beside many of their compounds, so one that has been made can seem unstable, most of all where that element is among its competing phases. In our tests, the formation energies of CoSb, Co₂P, Zr₂Co, HfCo₂, FeGe, FeSi and Cr₃Si lay about 0.1 to 0.2 eV per atom above measured ones, but those of Pt's alloys with Cr or Fe (CrPt₃, FePt, FePt₃ and Fe₃Pt) lay about as far below.", "r²SCAN can give a metal moments that are too large, or that the real one lacks, and can choose the wrong order."], "caution": "Some of these results are doubtful; see the notes after them.", "values": {"formation_energy_eV_per_atom": -0.379, "energy_above_hull_meV_per_atom": 2, "cohesive_energy_eV_per_atom": 4.2, "band_gap_eV": 0.0, "states_at_fermi_level_per_eV_per_atom": 0.94, "unenhanced_sommerfeld_coefficient_mJ_per_K2_per_mol_of_atoms": 2.23, "density_g_per_cm3": 8.62, "volume_Å3_per_atom": 16.56, "magnetic_order": "ferromagnetic", "kind_of_order_is_decided_in_this_method": true, "net_moment_μB_per_formula_unit": 5.14, "formation_energy_with_spin_orbit_eV_per_atom": -0.392, "band_gap_with_spin_orbit_eV": 0.0, "states_at_fermi_level_with_spin_orbit_per_eV_per_atom": 1.44, "dimensions_of_bonding": 3, "is_polar": false, "nearest_neighbours_Å": {"Fe–Ge": 2.45, "Yb–Ge": 3.02}, "neighbours": {"Yb": "8 Ge at 3.02 Å and 8 Fe at 3.35 Å", "Fe": "4 Ge at 2.45 Å, 4 Fe at 2.75 Å and 4 Yb at 3.35 Å", "Ge": "4 Fe at 2.45 Å, 1 Ge at 2.49 Å and 4 Yb at 3.02 Å"}, "shortest_distances_of_other_pairs_Å": {"Yb–Yb": 3.89}, "lowest_mixture_of_other_formulas": [{"formula": "Fe3Ge", "space_group": "Pm-3m", "share_of_atoms": 0.533, "formation_energy_eV_per_atom": -0.075, "structure_is_from": "the Materials Project"}, {"formula": "Yb3Ge5", "space_group": "P-62m", "share_of_atoms": 0.267, "formation_energy_eV_per_atom": -0.66, "structure_is_from": "the Materials Project"}, {"formula": "YbGe", "space_group": "Cmcm", "share_of_atoms": 0.2, "formation_energy_eV_per_atom": -0.823, "structure_is_by_analogy": true}], "energy_above_that_mixture_meV_per_atom": 2}, "measured": ["The measured Sommerfeld coefficient is 200 mJ/K² per mole of formula units, from the heat capacity (Ferstl, thesis, 2006).", "Measured: Sommerfeld coefficient 40 mJ/(K² mol of atoms) (from the heat capacity)."], "structure": {"cell": {"a": 3.894, "c": 10.922}, "sites": [["Yb", "2a", 0, 0, 0], ["Fe", "4d", 0, 0.5, 0.25], ["Ge", "4e", 0, 0, 0.3859]], "relaxed_in": "r²SCAN", "before_relaxation": {"source": "a calculated one from the Materials Project", "space_group": "I4/mmm", "cell": {"a": 3.891, "c": 10.707}, "sites": [["Yb", "2a", 0, 0, 0], ["Fe", "4d", 0, 0.5, 0.25], ["Ge", "4e", 0, 0, 0.378]]}}, "notes_on_the_results": {"notes": ["The relaxed crystal is itself among the listed phases, one from the Materials Project, and the Materials Project or the COD lists a sample in its space group.", "Spin–orbit coupling's change in the states at the Fermi level is so large that it may come from a sharp peak in the density of states, and is then unreliable."]}, "run_times": {"relaxation_and_ground_state": ["Our DFT code, r²SCAN single point, 10 runs: from 10 s (5 atoms, 512 k-points, light settings) to 1.7 min (5 atoms, 1,125 k-points, spin-polarised) on 4 vCPUs (AMD EPYC), summing to 8.4 min.", "Our DFT code, r²SCAN single point, 6 runs (spin-polarised): from 20 s (10 atoms, 288 k-points, light settings) to 9.9 min (20 atoms, 128 k-points, light settings) on 16 vCPUs (AMD EPYC), summing to 14 min.", "Our DFT code, r²SCAN single point (20 atoms, 576 k-points, spin-polarised): 56 min on 32 vCPUs (Intel Xeon).", "Our DFT code, r²SCAN relaxation, 3 runs (5 atoms, 512 k-points): from 25 s (2 steps) to 3.1 min (spin-polarised, 6 steps) on 4 vCPUs (AMD EPYC), summing to 5.0 min.", "Our DFT code, r²SCAN relaxation, 4 runs (spin-polarised): from 44 s (10 atoms, 256 k-points, 4 steps) to 9.7 min (20 atoms, 144 k-points, 7 steps) on 16 vCPUs (AMD EPYC), summing to 16 min.", "Our DFT code, r²SCAN single point, with its SCF unconverged (20 atoms, 576 k-points, spin-polarised): 16 min on 16 vCPUs (AMD EPYC).", "Our DFT code, r²SCAN single point with band energies (5 atoms, 2,304 k-points, bands at 256 k-points, spin-polarised): 48 s on 16 vCPUs (AMD EPYC).", "Our DFT code, r²SCAN single point with density of states (5 atoms, 243 k-points, 1,944-point k-mesh for the density of states, spin-polarised): 38 s on 4 vCPUs (AMD EPYC).", "Our DFT code, r²SCAN+SOC single point with density of states (5 atoms, 243 k-points, 1,944-point k-mesh for the density of states): 90 s on 16 vCPUs (AMD EPYC).", "Together these used 44 vCPU-hours."]}}